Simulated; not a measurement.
{"series": "A metal's adatom takes a ligand from the terrace and desorbs (the metal and its face: W on W(110); the element that it takes: Br; the atoms of that element that it already has: 2; its other ligands, which are O atoms: 0)", "what_changes": "the atoms of that element on the cell's terrace", "about": "These values are gathered from the members' own records, and the series may have further members that aren't given here. A pair of members is compared in the methods that have both. The methods disagree on it if two put it in opposite orders, each by more than any stated margin, and it's otherwise too close to tell if one is within that margin. Signs are counted likewise. A percentage is null where the mean size is within the margin. Agreement between methods doesn't show that they're right.", "quantities": [{"quantity": "the barrier to the ligand's uptake, from the lowest earlier minimum, in eV", "methods_and_checks": ["Plane-wave PAW DFT on slabs in the DFT code, with no zero-point terms. A learned potential proposed the structures, r²SCAN+rVV10 converged them, and any other method is a single point on those. This sort of step hasn't been checked against measurements. In a related check of 14 measured bonds of H, O, Cl and I atoms to metals, r²SCAN+rVV10 overbound by a mean 12% (28% in the four with a halogen), where RPBE erred by 5%. RPBE has no dispersion term, so can put a state that dispersion binds, as it does a large adsorbed molecule, far too high. The methods' agreement is therefore also counted without it. Each member's path starts from just one arrangement. So a difference of several tenths of an eV, or as much as a barrier itself, may only reflect the side from which the ligand comes, or a missed path."], "members": [{"member": "1", "note": "Its own record lists a doubt.", "r²SCAN+rVV10": 1.44, "rev-vdW-DF2": 1.32, "RPBE": 1.26}, {"member": "4", "note": "Its own record lists a doubt.", "r²SCAN+rVV10": 1.19, "rev-vdW-DF2": 1.08, "RPBE": 0.96}], "agreement": {"margin": 0.03, "all methods but RPBE": {"on_each_member's_sign": {"agree": 2, "disagree": 0}, "on_each_pair's_order": {"agree": 1, "disagree": 0}}, "all methods": {"on_each_member's_sign": {"agree": 2, "disagree": 0}, "on_each_pair's_order": {"agree": 1, "disagree": 0}}, "rev-vdW-DF2 against r²SCAN+rVV10": {"on_each_member's_sign": {"agree": 2, "disagree": 0}, "on_each_pair's_order": {"agree": 1, "disagree": 0}, "mean_difference": -0.115, "mean_absolute_difference_as_percent_of_the_mean_size": 8.7, "mean_absolute_difference_in_changes_between_members_as_percent_of_their_mean_size": 4.0}, "RPBE against r²SCAN+rVV10": {"on_each_member's_sign": {"agree": 2, "disagree": 0}, "on_each_pair's_order": {"agree": 1, "disagree": 0}, "mean_difference": -0.205, "mean_absolute_difference_as_percent_of_the_mean_size": 15.6, "mean_absolute_difference_in_changes_between_members_as_percent_of_their_mean_size": 20.0}}}, {"quantity": "the reaction energy of the ligand's uptake, to the lowest adsorbed product found, in eV", "methods_and_checks": ["Plane-wave PAW DFT on slabs in the DFT code, with no zero-point terms. A learned potential proposed the structures, r²SCAN+rVV10 converged them, and any other method is a single point on those. This sort of step hasn't been checked against measurements. In a related check of 14 measured bonds of H, O, Cl and I atoms to metals, r²SCAN+rVV10 overbound by a mean 12% (28% in the four with a halogen), where RPBE erred by 5%. RPBE has no dispersion term, so can put a state that dispersion binds, as it does a large adsorbed molecule, far too high. The methods' agreement is therefore also counted without it."], "members": [{"member": "1", "note": "Its own record lists a doubt.", "r²SCAN+rVV10": 1.16, "rev-vdW-DF2": 1.06, "RPBE": 0.85}, {"member": "4", "note": "Its own record lists a doubt.", "r²SCAN+rVV10": 0.93, "rev-vdW-DF2": 0.84, "RPBE": 0.57}], "agreement": {"margin": 0.03, "all methods but RPBE": {"on_each_member's_sign": {"agree": 2, "disagree": 0}, "on_each_pair's_order": {"agree": 1, "disagree": 0}}, "all methods": {"on_each_member's_sign": {"agree": 2, "disagree": 0}, "on_each_pair's_order": {"agree": 1, "disagree": 0}}, "rev-vdW-DF2 against r²SCAN+rVV10": {"on_each_member's_sign": {"agree": 2, "disagree": 0}, "on_each_pair's_order": {"agree": 1, "disagree": 0}, "mean_difference": -0.095, "mean_absolute_difference_as_percent_of_the_mean_size": 9.1, "mean_absolute_difference_in_changes_between_members_as_percent_of_their_mean_size": 4.3}, "RPBE against r²SCAN+rVV10": {"on_each_member's_sign": {"agree": 2, "disagree": 0}, "on_each_pair's_order": {"agree": 1, "disagree": 0}, "mean_difference": -0.335, "mean_absolute_difference_as_percent_of_the_mean_size": 32.1, "mean_absolute_difference_in_changes_between_members_as_percent_of_their_mean_size": 21.7}}}, {"quantity": "the desorption energy of the lowest adsorbed product found, in eV", "methods_and_checks": ["Plane-wave PAW DFT on slabs in the DFT code, with no zero-point terms. A learned potential proposed the structures, r²SCAN+rVV10 converged them, and any other method is a single point on those. This sort of step hasn't been checked against measurements. In a related check of 14 measured bonds of H, O, Cl and I atoms to metals, r²SCAN+rVV10 overbound by a mean 12% (28% in the four with a halogen), where RPBE erred by 5%. RPBE has no dispersion term, so can put a state that dispersion binds, as it does a large adsorbed molecule, far too high. The methods' agreement is therefore also counted without it."], "members": [{"member": "1", "note": "Its own record lists a doubt.", "r²SCAN+rVV10": 5.97, "rev-vdW-DF2": 5.92, "RPBE": 4.29}, {"member": "4", "note": "Its own record lists a doubt.", "r²SCAN+rVV10": 6.0, "rev-vdW-DF2": 5.98, "RPBE": 4.19}], "agreement": {"margin": 0.03, "all methods but RPBE": {"on_each_member's_sign": {"agree": 2, "disagree": 0}, "on_each_pair's_order": {"agree": 0, "disagree": 0, "too_close_to_tell": 1}}, "all methods": {"on_each_member's_sign": {"agree": 2, "disagree": 0}, "on_each_pair's_order": {"agree": 0, "disagree": 1}}, "rev-vdW-DF2 against r²SCAN+rVV10": {"on_each_member's_sign": {"agree": 2, "disagree": 0}, "on_each_pair's_order": {"agree": 0, "disagree": 0, "too_close_to_tell": 1}, "mean_difference": -0.035, "mean_absolute_difference_as_percent_of_the_mean_size": 0.6, "mean_absolute_difference_in_changes_between_members_as_percent_of_their_mean_size": 100.0}, "RPBE against r²SCAN+rVV10": {"on_each_member's_sign": {"agree": 2, "disagree": 0}, "on_each_pair's_order": {"agree": 0, "disagree": 0, "too_close_to_tell": 1}, "mean_difference": -1.74, "mean_absolute_difference_as_percent_of_the_mean_size": 29.2, "mean_absolute_difference_in_changes_between_members_as_percent_of_their_mean_size": 433.3}}}, {"quantity": "the reaction energy, to the product in the gas, in eV", "methods_and_checks": ["Plane-wave PAW DFT on slabs in the DFT code, with no zero-point terms. A learned potential proposed the structures, r²SCAN+rVV10 converged them, and any other method is a single point on those. This sort of step hasn't been checked against measurements. In a related check of 14 measured bonds of H, O, Cl and I atoms to metals, r²SCAN+rVV10 overbound by a mean 12% (28% in the four with a halogen), where RPBE erred by 5%. RPBE has no dispersion term, so can put a state that dispersion binds, as it does a large adsorbed molecule, far too high. The methods' agreement is therefore also counted without it."], "members": [{"member": "1", "note": "Its own record lists a doubt.", "r²SCAN+rVV10": 7.13, "rev-vdW-DF2": 6.98, "RPBE": 5.15}, {"member": "4", "note": "Its own record lists a doubt.", "r²SCAN+rVV10": 6.93, "rev-vdW-DF2": 6.83, "RPBE": 4.76}], "agreement": {"margin": 0.03, "all methods but RPBE": {"on_each_member's_sign": {"agree": 2, "disagree": 0}, "on_each_pair's_order": {"agree": 1, "disagree": 0}}, "all methods": {"on_each_member's_sign": {"agree": 2, "disagree": 0}, "on_each_pair's_order": {"agree": 1, "disagree": 0}}, "rev-vdW-DF2 against r²SCAN+rVV10": {"on_each_member's_sign": {"agree": 2, "disagree": 0}, "on_each_pair's_order": {"agree": 1, "disagree": 0}, "mean_difference": -0.125, "mean_absolute_difference_as_percent_of_the_mean_size": 1.8, "mean_absolute_difference_in_changes_between_members_as_percent_of_their_mean_size": 25.0}, "RPBE against r²SCAN+rVV10": {"on_each_member's_sign": {"agree": 2, "disagree": 0}, "on_each_pair's_order": {"agree": 1, "disagree": 0}, "mean_difference": -2.07, "mean_absolute_difference_as_percent_of_the_mean_size": 29.5, "mean_absolute_difference_in_changes_between_members_as_percent_of_their_mean_size": 95.0}}}]}